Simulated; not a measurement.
{"series": "Core levels of the products of the adsorption of RuO4 on α-cristobalite SiO₂(101)", "what_changes": "how the surface is ended", "about": "These values are gathered from the members' own records, and the series may have further members that aren't given here. A pair of members is compared in the methods that have both. The methods disagree on it if two put it in opposite orders, each by more than any stated margin, and it's otherwise too close to tell if one is within that margin. Signs are counted likewise. A percentage is null where the mean size is within the margin. Agreement between methods doesn't show that they're right.", "quantities": [{"quantity": "Ru 3d5/2 binding energy from the clean face's vacuum level, in eV", "methods_and_checks": ["Plane-wave PAW DFT in VASP 6.6.1, as the difference of total energies with and without a core hole, corrected on a surface for the hole's periodic images. Each functional takes the same structure, which r²SCAN+rVV10 in our DFT code relaxed, mostly from a learned potential's proposal. Each element's binding energies are tied to one measured line, so the functionals' agreement on their size shows little, and it's their changes between members that test them. The runs have a frozen core, and on our test molecules r²SCAN's 2p shifts of Al, Si, P and S were on average 6 to 7% larger than all-electron PySCF's, by up to 0.6 eV, and some metals' were off by as large a share or more. A small shift whose initial- and final-state parts nearly cancel can be off by a larger one. A member with unlike atoms of an element gives the sort that its note names. Unless the quantity names an element, that atom can be of another element from one member to the next, as the one that binds comes first. Outside metals each face has its own zero, its vacuum level, so a change of binding energy between faces includes that of their potentials, and spectra wouldn't show it as it stands. Members can differ in their site and coverage, and their own records have the known errors."], "members": [{"member": "α-cristobalite SiO₂(101) with 4.9 Si–CH₃ per nm²", "note": "3d5/2 of Ru in O4Ru, bonded to 4 O; its own record has a doubt; its sort is unchecked against measurements. Its energy was slow to settle, probably as electrons drifted into a level that the hole pulls down, so every functional's value may include some or all of that transfer. Its values, but for PBEsol's, are from a second start, which stops sooner, with less transfer of electrons, and where a transfer is real the first may be the better.", "r²SCAN": 291.16, "HSE06": 291.8, "PBEsol": 290.4}, {"member": "α-cristobalite SiO₂(101) with 2.4 OSiMe₃ and 2.4 OH per nm²", "note": "3d5/2 of Ru in O4Ru, bonded to 4 O; its own record has a doubt; its sort is unchecked against measurements. Its energy was slow to settle, probably as electrons drifted into a level that the hole pulls down, so every functional's value may include some or all of that transfer.", "r²SCAN": 290.9, "HSE06": 291.64, "PBEsol": 290.3}], "agreement": {"margin": 0.1, "all methods": {"on_each_member's_sign": {"agree": 2, "disagree": 0}, "on_each_pair's_order": {"agree": 0, "disagree": 0, "too_close_to_tell": 1}}, "HSE06 against r²SCAN": {"on_each_member's_sign": {"agree": 2, "disagree": 0}, "on_each_pair's_order": {"agree": 1, "disagree": 0}, "mean_difference": 0.69, "mean_absolute_difference_as_percent_of_the_mean_size": 0.2, "mean_absolute_difference_in_changes_between_members_as_percent_of_their_mean_size": 38.5}, "PBEsol against r²SCAN": {"on_each_member's_sign": {"agree": 2, "disagree": 0}, "on_each_pair's_order": {"agree": 0, "disagree": 0, "too_close_to_tell": 1}, "mean_difference": -0.68, "mean_absolute_difference_as_percent_of_the_mean_size": 0.2, "mean_absolute_difference_in_changes_between_members_as_percent_of_their_mean_size": 61.5}}}, {"quantity": "shift from free RuO4's Ru bonded to 4 O, in eV", "methods_and_checks": ["Plane-wave PAW DFT in VASP 6.6.1, as the difference of total energies with and without a core hole, corrected on a surface for the hole's periodic images. Each functional takes the same structure, which r²SCAN+rVV10 in our DFT code relaxed, mostly from a learned potential's proposal. Each element's binding energies are tied to one measured line, so the functionals' agreement on their size shows little, and it's their changes between members that test them. The runs have a frozen core, and on our test molecules r²SCAN's 2p shifts of Al, Si, P and S were on average 6 to 7% larger than all-electron PySCF's, by up to 0.6 eV, and some metals' were off by as large a share or more. A small shift whose initial- and final-state parts nearly cancel can be off by a larger one. A member with unlike atoms of an element gives the sort that its note names. Unless the quantity names an element, that atom can be of another element from one member to the next, as the one that binds comes first. Outside metals each face has its own zero, its vacuum level, so a change of binding energy between faces includes that of their potentials, and spectra wouldn't show it as it stands. Members can differ in their site and coverage, and their own records have the known errors."], "members": [{"member": "α-cristobalite SiO₂(101) with 4.9 Si–CH₃ per nm²", "note": "3d5/2 of Ru in O4Ru, bonded to 4 O; counted from free RuO4's Ru bonded to 4 O; its own record has a doubt; its sort is unchecked against measurements. Its energy was slow to settle, probably as electrons drifted into a level that the hole pulls down, so every functional's value may include some or all of that transfer. Its values, but for PBEsol's, are from a second start, which stops sooner, with less transfer of electrons, and where a transfer is real the first may be the better.", "r²SCAN": -4.49, "HSE06": -4.42, "PBEsol": -4.44}, {"member": "α-cristobalite SiO₂(101) with 2.4 OSiMe₃ and 2.4 OH per nm²", "note": "3d5/2 of Ru in O4Ru, bonded to 4 O; counted from free RuO4's Ru bonded to 4 O; its own record has a doubt; its sort is unchecked against measurements. Its energy was slow to settle, probably as electrons drifted into a level that the hole pulls down, so every functional's value may include some or all of that transfer.", "r²SCAN": -4.75, "HSE06": -4.57, "PBEsol": -4.54}], "agreement": {"margin": 0.1, "all methods": {"on_each_member's_sign": {"agree": 2, "disagree": 0}, "on_each_pair's_order": {"agree": 0, "disagree": 0, "too_close_to_tell": 1}}, "HSE06 against r²SCAN": {"on_each_member's_sign": {"agree": 2, "disagree": 0}, "on_each_pair's_order": {"agree": 1, "disagree": 0}, "mean_difference": 0.125, "mean_absolute_difference_as_percent_of_the_mean_size": 2.7, "mean_absolute_difference_in_changes_between_members_as_percent_of_their_mean_size": 42.3}, "PBEsol against r²SCAN": {"on_each_member's_sign": {"agree": 2, "disagree": 0}, "on_each_pair's_order": {"agree": 0, "disagree": 0, "too_close_to_tell": 1}, "mean_difference": 0.13, "mean_absolute_difference_as_percent_of_the_mean_size": 2.8, "mean_absolute_difference_in_changes_between_members_as_percent_of_their_mean_size": 61.5}}}, {"quantity": "O 1s binding energy from the clean face's vacuum level, in eV", "methods_and_checks": ["Plane-wave PAW DFT in VASP 6.6.1, as the difference of total energies with and without a core hole, corrected on a surface for the hole's periodic images. Each functional takes the same structure, which r²SCAN+rVV10 in our DFT code relaxed, mostly from a learned potential's proposal. Each element's binding energies are tied to one measured line, so the functionals' agreement on their size shows little, and it's their changes between members that test them. The runs have a frozen core, and on our test molecules r²SCAN's 2p shifts of Al, Si, P and S were on average 6 to 7% larger than all-electron PySCF's, by up to 0.6 eV, and some metals' were off by as large a share or more. A small shift whose initial- and final-state parts nearly cancel can be off by a larger one. A member with unlike atoms of an element gives the sort that its note names. Unless the quantity names an element, that atom can be of another element from one member to the next, as the one that binds comes first. Outside metals each face has its own zero, its vacuum level, so a change of binding energy between faces includes that of their potentials, and spectra wouldn't show it as it stands. Members can differ in their site and coverage, and their own records have the known errors."], "members": [{"member": "α-cristobalite SiO₂(101) with 4.9 Si–CH₃ per nm²", "note": "1s of O in O4Ru, bonded to Ru, and to Si of the surface; its sort is unchecked against measurements", "r²SCAN": 536.52, "HSE06": 536.53, "PBEsol": 536.59}, {"member": "α-cristobalite SiO₂(101) with 2.4 OSiMe₃ and 2.4 OH per nm²", "note": "1s of O in O4Ru, bonded to Ru, and to C of the surface; its own record has a doubt; its sort is unchecked against measurements. Its energy was slow to settle, probably as electrons drifted into a level that the hole pulls down, so every functional's value may include some or all of that transfer.", "HSE06": 537.44, "PBEsol": 537.5}]}, {"quantity": "shift from free RuO4's O bonded to Ru, in eV", "methods_and_checks": ["Plane-wave PAW DFT in VASP 6.6.1, as the difference of total energies with and without a core hole, corrected on a surface for the hole's periodic images. Each functional takes the same structure, which r²SCAN+rVV10 in our DFT code relaxed, mostly from a learned potential's proposal. Each element's binding energies are tied to one measured line, so the functionals' agreement on their size shows little, and it's their changes between members that test them. The runs have a frozen core, and on our test molecules r²SCAN's 2p shifts of Al, Si, P and S were on average 6 to 7% larger than all-electron PySCF's, by up to 0.6 eV, and some metals' were off by as large a share or more. A small shift whose initial- and final-state parts nearly cancel can be off by a larger one. A member with unlike atoms of an element gives the sort that its note names. Unless the quantity names an element, that atom can be of another element from one member to the next, as the one that binds comes first. Outside metals each face has its own zero, its vacuum level, so a change of binding energy between faces includes that of their potentials, and spectra wouldn't show it as it stands. Members can differ in their site and coverage, and their own records have the known errors."], "members": [{"member": "α-cristobalite SiO₂(101) with 4.9 Si–CH₃ per nm²", "note": "1s of O in O4Ru, bonded to Ru, and to Si of the surface; counted from free RuO4's O bonded to Ru; its sort is unchecked against measurements", "r²SCAN": -2.79, "HSE06": -2.85, "PBEsol": -2.83}, {"member": "α-cristobalite SiO₂(101) with 2.4 OSiMe₃ and 2.4 OH per nm²", "note": "1s of O in O4Ru, bonded to Ru, and to C of the surface; counted from free RuO4's O bonded to Ru; its own record has a doubt; its sort is unchecked against measurements. Its energy was slow to settle, probably as electrons drifted into a level that the hole pulls down, so every functional's value may include some or all of that transfer.", "r²SCAN": -1.9, "HSE06": -1.94, "PBEsol": -1.91}], "agreement": {"margin": 0.1, "all methods": {"on_each_member's_sign": {"agree": 2, "disagree": 0}, "on_each_pair's_order": {"agree": 1, "disagree": 0}}, "HSE06 against r²SCAN": {"on_each_member's_sign": {"agree": 2, "disagree": 0}, "on_each_pair's_order": {"agree": 1, "disagree": 0}, "mean_difference": -0.05, "mean_absolute_difference_as_percent_of_the_mean_size": 2.1, "mean_absolute_difference_in_changes_between_members_as_percent_of_their_mean_size": 2.2}, "PBEsol against r²SCAN": {"on_each_member's_sign": {"agree": 2, "disagree": 0}, "on_each_pair's_order": {"agree": 1, "disagree": 0}, "mean_difference": -0.025, "mean_absolute_difference_as_percent_of_the_mean_size": 1.1, "mean_absolute_difference_in_changes_between_members_as_percent_of_their_mean_size": 3.4}}}, {"quantity": "shift from the substrate's own line, of a surface atom that the species has changed, in eV", "methods_and_checks": ["Plane-wave PAW DFT in VASP 6.6.1, as the difference of total energies with and without a core hole, corrected on a surface for the hole's periodic images. Each functional takes the same structure, which r²SCAN+rVV10 in our DFT code relaxed, mostly from a learned potential's proposal. Each element's binding energies are tied to one measured line, so the functionals' agreement on their size shows little, and it's their changes between members that test them. The runs have a frozen core, and on our test molecules r²SCAN's 2p shifts of Al, Si, P and S were on average 6 to 7% larger than all-electron PySCF's, by up to 0.6 eV, and some metals' were off by as large a share or more. A small shift whose initial- and final-state parts nearly cancel can be off by a larger one. A member with unlike atoms of an element gives the sort that its note names. Unless the quantity names an element, that atom can be of another element from one member to the next, as the one that binds comes first. Outside metals each face has its own zero, its vacuum level, so a change of binding energy between faces includes that of their potentials, and spectra wouldn't show it as it stands. Members can differ in their site and coverage, and their own records have the known errors."], "members": [{"member": "α-cristobalite SiO₂(101) with 4.9 Si–CH₃ per nm²", "note": "2p3/2 of surface Si bonded to 3 O, and to O of the species; its sort is unchecked against measurements", "r²SCAN": 0.0, "HSE06": 0.02, "PBEsol": 0.01}, {"member": "α-cristobalite SiO₂(101) with 2.4 OSiMe₃ and 2.4 OH per nm²", "note": "2p3/2 of surface Si bonded to O and 2 C, and to O of the species; its sort is unchecked against measurements", "r²SCAN": -1.37, "HSE06": -1.36, "PBEsol": -1.23}], "agreement": {"margin": 0.1, "all methods": {"on_each_member's_sign": {"agree": 1, "disagree": 0, "too_close_to_tell": 1}, "on_each_pair's_order": {"agree": 1, "disagree": 0}}, "HSE06 against r²SCAN": {"on_each_member's_sign": {"agree": 1, "disagree": 0, "too_close_to_tell": 1}, "on_each_pair's_order": {"agree": 1, "disagree": 0}, "mean_difference": 0.015, "mean_absolute_difference_as_percent_of_the_mean_size": 2.2, "mean_absolute_difference_in_changes_between_members_as_percent_of_their_mean_size": 0.7}, "PBEsol against r²SCAN": {"on_each_member's_sign": {"agree": 1, "disagree": 0, "too_close_to_tell": 1}, "on_each_pair's_order": {"agree": 1, "disagree": 0}, "mean_difference": 0.075, "mean_absolute_difference_as_percent_of_the_mean_size": 10.9, "mean_absolute_difference_in_changes_between_members_as_percent_of_their_mean_size": 9.5}}}]}